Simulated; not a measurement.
{"formula": "MgTi2O5", "space_group": "Cmcm", "property": "an insulator's quasiparticle gap, as photoemission measures it", "method": {"name": "G₀W₀, starting from the crystal as relaxed in r²SCAN", "program": "dft", "settings": {"start": "r²SCAN"}, "as_run": ["G₀W₀ from r²SCAN, by the DFT code, on the structure that r²SCAN relaxed in the DFT code, with the screening's full dependence on frequency and without spin–orbit coupling or phonons."], "by_quantity": ["band gap, least direct gap: G₀W₀ from r²SCAN"], "in_general": "One step of many-body perturbation theory corrects a starting functional's band edges for screened exchange and correlation. Excitons, phonons and spin–orbit coupling, which usually lower absorption edges, are left out. Started from r²SCAN it averaged 0.1 eV above 24 simple solids' measured gaps, and started from HSE06 0.3, scattering by 0.2. Those tests extrapolated the basis, where this calculation takes the DFT code's correction for it, and their errors needn't hold where compact d or f levels form a band edge. The DFT code calculates the quasiparticle levels. Our own scripts extrapolate them in k-points, apply the DFT code's correction for the incomplete basis, interpolate the corrections onto the crystal's denser bands, and for heavy atoms may estimate spin–orbit coupling from its effect in r²SCAN.", "caveats": ["Real samples have Mg and Ti partly exchanged. This is the fully ordered structure."]}, "notes": ["G₀W₀ from r²SCAN, by the DFT code, on the structure that r²SCAN relaxed in the DFT code, with the screening's full dependence on frequency and without spin–orbit coupling or phonons."], "caution": "Some of these results are doubtful; see the notes after them.", "structure": {"cell": {"a": 3.728, "b": 9.724, "c": 10.015}, "sites": [["Mg", "4c", 0, 0.196, 0.25], ["Ti", "8f", 0, 0.1328, 0.5672], ["O", "4c", 0, 0.7833, 0.25], ["O", "8f", 0, 0.0465, 0.113], ["O", "8f", 0, 0.3137, 0.0623]], "relaxed_in": "r²SCAN", "starting_structure": "a calculated one from the Materials Project"}, "values": {"band_gap_by_G₀W₀_from_r²SCAN_in_eV": 4.72, "least_direct_gap_by_G₀W₀_from_r²SCAN_in_eV": 4.77, "excess_of_the_least_direct_gap_over_the_band_gap_by_G₀W₀_from_r²SCAN_in_eV": 0.05}, "notes_on_the_results": {"notes": ["Band gap by G₀W₀: 4.72 eV, indirect, from Γ to the zone-boundary point k = (0, 1, 0). The least direct gap is 4.77 eV, at Γ. Other k-points, in another valley or along a flat band, lie so near an edge in energy that whether the gap is direct is too close to tell. Taken at face value, the conduction band is 0.05 eV higher at Γ than at the zone-boundary point k = (0, 1, 0). Here k is in the reciprocal axes of the conventional cell.", "In r²SCAN, G₀W₀'s two edge states lie 3.26 eV apart. With bare exact exchange in place of r²SCAN's exchange and correlation they would lie 15.8 eV apart, so screening takes back 11.1 eV. The quasiparticles' weights Z are 0.75 at the top and 0.74 at the bottom.", "Convergence: 24 k-points, with the screening and the empty bands cut off at 100 eV, give an unconverged 4.76 eV between the final edge states. Extrapolating the mesh, from 12 and 24 points, changes that by −0.01 eV. The DFT code's own correction for the incomplete basis, taken from two further runs on that finer mesh, one without it and one with it and with the program's own choice of bands and screening cutoff, changes those states' separation by −0.03 eV. The numerical error is about ±0.25 eV, mostly from the basis. That error's share from the basis isn't measured for this crystal, but is taken as 40% of the correction, and at least 0.25 eV.", "The compact d levels of Ti converge very slowly with the basis in GW, so where they form a band edge, the gap rests on the DFT code's correction for that basis, and may be off by a few tenths of an eV. But its accuracy isn't established for Ti, where the error may be larger."], "on_the_method": {"caveats": ["The compact d levels of Ti converge very slowly with the basis in GW, so where they form a band edge, the gap rests on the DFT code's correction for that basis, and may be off by a few tenths of an eV. But its accuracy isn't established for Ti, where the error may be larger.", "The numerical error is about ±0.25 eV, mostly from the basis. That error's share from the basis isn't measured for this crystal, but is taken as 40% of the correction, and at least 0.25 eV."], "uncertainty_of_the_calculation": {"band gap": "0.25 eV"}}}, "run_times": {"this_calculation": ["G₀W₀@r²SCAN quasiparticle energies with their ground state, 2 runs (16 atoms, 476 bands, 100 eV screening cutoff): 3.1 min (12 k-points) and 11 min (24 k-points) on 4 vCPUs (Intel Xeon).", "G₀W₀@r²SCAN quasiparticle energies without the basis correction, with their ground state (16 atoms, 24 k-points, 476 bands, 100 eV screening cutoff): 47 s on 4 vCPUs (Intel Xeon).", "G₀W₀@r²SCAN quasiparticle energies with the basis correction, with their ground state (16 atoms, 24 k-points, 350 bands, 101 eV screening cutoff): 47 s on 4 vCPUs (Intel Xeon).", "r²SCAN single point with band energies (16 atoms, 48 k-points, bands at 9 k-points): 11 s on 4 vCPUs (AMD EPYC).", "Together these used 62 vCPU-minutes."]}}